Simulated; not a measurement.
{"material": "amorphous Si₆₂Ca₂₆B₁₂ oxynitride with 41% N", "nominal_atomic_percent": {"B": 5.01, "Ca": 10.86, "N": 23.88, "O": 34.36, "Si": 25.9}, "how_its_cells_were_made": "The learned potential PET-MAD-S 1.6 cooled 6 melts of about 99 atoms (starting temperature 3500 to 4300 K) at 97 to 120 K/ps, with its pressure corrected to DFT's, to 45% of their starting temperature, and then to 300 K in a few ps. VASP, in r²SCAN+rVV10 without spin, then relaxed each glass's atoms and volume at 0 K. Springs kept the hot anions from pairing. So fast a quench leaves more disorder than a real glass has, and the composition may really crystallise or unmix.", "caution": "Some of these results are doubtful; see the notes after them.", "cell": "Number 5 of 6. One cell's values scatter about the glass's.", "atoms_in_the_cell": {"B": 5, "Ca": 11, "N": 25, "O": 35, "Si": 27}, "structure": {"method": "A learned potential's quench, last relaxed in r²SCAN+rVV10 by our DFT code.", "cubic_cell_side_angstrom": 10.834, "positions_angstrom": {"B": [[5.53, 8.78, 9.12], [5.22, 0.48, 3.15], [4.71, 4.47, 4.35], [4.94, 7.25, 7.47], [3.22, 5.51, 0.02]], "Ca": [[3.04, 1.55, 3.74], [6.78, 2.71, 6.84], [5.32, 4.24, 1.05], [0.28, 5.79, 3.94], [1.94, 4.83, 8.0], [10.34, 2.38, 5.83], [7.6, 1.2, 2.0], [10.8, 7.44, 9.44], [5.07, 10.16, 6.33], [0.31, 2.87, 1.99], [3.01, 9.94, 9.06]], "N": [[4.48, 8.22, 8.38], [5.49, 1.82, 2.9], [0.22, 5.15, 9.98], [9.69, 9.08, 1.12], [8.29, 8.62, 5.84], [1.45, 0.58, 5.25], [8.9, 6.53, 0.32], [9.09, 9.92, 8.14], [1.09, 9.17, 8.08], [9.54, 7.61, 3.15], [3.13, 5.93, 1.26], [0.06, 10.79, 10.03], [5.6, 10.32, 2.04], [6.23, 5.96, 10.02], [8.61, 6.83, 8.16], [7.04, 2.63, 0.17], [3.62, 4.88, 9.76], [2.21, 2.89, 6.48], [4.57, 5.93, 4.78], [6.88, 9.04, 8.64], [6.59, 1.03, 8.7], [0.54, 1.07, 7.79], [10.29, 4.33, 7.3], [9.98, 2.58, 9.69], [8.45, 4.47, 9.4]], "O": [[3.38, 3.86, 4.06], [9.85, 1.0, 1.48], [9.69, 0.01, 5.06], [2.5, 2.25, 1.64], [1.13, 7.9, 1.55], [5.7, 7.69, 6.36], [7.15, 0.34, 5.95], [7.82, 2.65, 3.96], [0.55, 9.85, 3.24], [0.22, 5.27, 1.9], [7.32, 6.58, 4.35], [1.95, 1.94, 9.95], [0.79, 3.51, 4.21], [4.53, 2.13, 10.57], [7.66, 9.97, 3.61], [7.7, 4.68, 6.53], [5.42, 3.44, 5.22], [0.44, 8.7, 5.52], [2.82, 7.84, 6.06], [9.25, 3.89, 1.03], [3.65, 8.54, 1.58], [9.59, 6.28, 5.56], [2.38, 7.13, 3.58], [5.16, 9.44, 10.34], [5.64, 3.54, 8.72], [4.56, 0.02, 4.24], [2.02, 5.44, 5.51], [3.27, 0.01, 0.46], [5.54, 8.32, 3.93], [5.67, 4.42, 3.19], [8.18, 10.73, 10.61], [7.11, 8.08, 1.79], [0.92, 6.74, 7.5], [4.8, 5.88, 7.6], [3.3, 0.43, 7.32]], "Si": [[0.44, 1.53, 9.46], [9.71, 10.64, 0.41], [10.15, 5.26, 0.59], [0.4, 10.21, 4.84], [2.63, 7.34, 1.96], [10.08, 4.18, 8.95], [2.0, 1.21, 6.73], [4.46, 9.77, 0.91], [5.15, 5.13, 9.03], [10.75, 10.33, 8.33], [7.86, 6.04, 9.68], [5.99, 2.21, 9.73], [3.05, 6.62, 4.99], [10.77, 8.66, 2.37], [8.7, 7.36, 4.71], [8.52, 3.2, 10.54], [7.63, 10.57, 9.05], [2.13, 3.82, 5.12], [8.16, 10.23, 5.19], [8.67, 7.74, 1.51], [1.32, 8.11, 6.81], [9.01, 5.44, 6.92], [5.85, 7.01, 4.87], [8.19, 8.46, 7.62], [3.07, 1.66, 0.28], [6.27, 2.99, 3.84], [6.45, 9.12, 2.86]]}}, "density": {"method": "The volume that VASP's r²SCAN+rVV10 gave after the learned potential's quench.", "known_error": "It was 4% from the measured density (root mean square) in 45 oxide glasses and dense films.", "g_per_cm3": 2.82}, "thermal_conductivity": {"method": "Calculated by the harmonic theory of Allen and Feldman, in r²SCAN+rVV10 without spin, by our plane-wave PAW DFT code. That relaxed the cell's atoms again at its volume, to 0.003 eV/Å, and found its force constants by perturbation theory, at 500 eV and Γ. They were interpolated to 4×4×4 wavevectors, with the long-ranged forces of the Born charges. A mode's diffusivity sums its couplings to the others by the heat flux, and we gave that sum's delta function a Gaussian's standard deviation of 1.5 meV, which is four spacings of the lower half of the modes. The modes have Bose–Einstein statistics, and the structure is frozen at every temperature. Anharmonicity, the long free paths of sound waves, any electrons' heat and a film's interfaces are left out.", "known_error": "It usually reads low, and it failed its check on films. For about 55 bulk oxide glasses at room temperature, it gave a median 0.8 of the measured value, and 0.65 to 1.1 for eight in ten. About a quarter of those were measured as diffusivities, which we multiplied by our own heat capacities. For 19 oxide and nitride films the median was 0.8 too, but that range was 0.5 to 1.6, and it predicted the changes between one laboratory's films no better than assuming none. In–Zn and In–Ga–Zn oxides read 0.45 to 0.75, and no oxide of Hf or Zr could be checked. Other temperatures are nearly unchecked, and the cold values can be much lower still, as Si₃N₄'s was at 100 K.", "at_300_k_w_per_m_k": 0.956, "along_x_y_and_z_at_300_k_w_per_m_k": [0.955, 0.996, 0.918], "by_temperature_w_per_m_k": {"100 K": 0.449, "150 K": 0.643, "200 K": 0.78, "250 K": 0.881, "300 K": 0.956, "400 K": 1.06, "500 K": 1.12, "600 K": 1.16}}, "dielectric_response": {"method": "Perturbation theory in r²SCAN+rVV10 by our DFT code, on a shifted 2×2×2 mesh, with the ions' part from the harmonic modes at Γ. One soft mode can dominate that part in a cell.", "known_error": "These weren't themselves checked against measurements. In 356 oxide cells both constants were a median 2% above those of a method in VASP, whose static constant erred by about 25% against measured oxides. That one was 1.6 to 1.8 times too high for five of nine films with much La or Zr, and only 0.4 to 0.6 of the four highest measured constants, those of Nb₂O₅, SrTa₂O₆, LaLuO₃ and a bismuth borate.", "electronic_dielectric_constant": 3.18, "static_dielectric_constant": 9.09, "mean_born_charges_e": {"B": 2.03, "Ca": 2.39, "N": -2.22, "O": -1.9, "Si": 3.16}}, "notes_on_the_results": {"caution": ["In this cell, as last relaxed in r²SCAN+rVV10 by our DFT code, boron has only two neighbours within 2 Å at 1 of 5 sites. The learned potential's fast quench often leaves such atoms, which a real glass needn't have. In r²SCAN+rVV10, cells with them typically have a harmonic mode at 1,800 to 2,100 cm⁻¹, which cells without them lack."]}, "run_times": ["r²SCAN+rVV10 relaxation, perturbation theory with a field and Allen–Feldman sums in our DFT code (103 atoms): 440 s on 16 vCPUs (AMD EPYC)."]}